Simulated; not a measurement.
{"series": "Te on Sb's site in different crystals", "what_changes": "the host, in order of its band gap", "about": "These values are gathered from the members' own records, and the series may have further members that aren't given here. A pair of members is compared in the methods that have both. The methods disagree on it if two put it in opposite orders, each by more than any stated margin, and it's otherwise too close to tell if one is within that margin. Signs are counted likewise. A percentage is null where the mean size is within the margin. Agreement between methods doesn't show that they're right.", "quantities": [{"quantity": "the donor level, at which it stops being positive, in eV below the conduction-band bottom", "methods_and_checks": ["Each member is one guest atom in a supercell at one k-point, corrected for the cell's size, and usually by a larger cell in r²SCAN, which in narrow gaps has four. With VASP its structures were searched for in PBEsol and relaxed in r²SCAN, with rVV10 where that is named. The hybrids HSE06 and DD-RSH-CAM, in our DFT code, start mainly from those and from each other's, and r²SCAN's levels are set against HSE06's band edges, so the three aren't independent. Spin–orbit coupling is left out. Where an element has several sites, members may be on different ones. A value that isn't settled is left out, and the members' own records have further doubts. On 104 measured levels r²SCAN was 14% of the gap off on average, which passed our mark. It missed on 3d metals on a site and in Ge. On 105 measured levels HSE06 was 13% of the gap off on average, which passed our mark. It missed on 3d metals on a site, on interstitials and in Ge. On 98 measured levels DD-RSH-CAM was 16% of the gap off on average, which passed our mark. It missed on 3d metals on a site, on interstitials, in Ge, on single acceptors, on interstitial hydrogen and on 3d metals. The tests of the method as it's run here weren't blind: the calculation, and our rules for which values count, were refined after results on those cases had been seen, though nothing was fitted to them. In earlier blind tests against measurement, all three passed our mark on hydrogen and missed it on single donors, and r²SCAN passed it on 3d metals and missed it on single acceptors. A level in the gap is never negative, so the tally of signs says nothing here."], "members": [{"member": "InSb (F-43m)", "note": "A hydrogen-like model gives it in each method.", "r²SCAN+rVV10": 0.0, "HSE06": 0.0, "DD-RSH-CAM": 0.0}, {"member": "GaSb (F-43m)", "note": "A hydrogen-like model gives it in each method.", "r²SCAN+rVV10": 0.0, "HSE06": 0.0, "DD-RSH-CAM": 0.0}, {"member": "GaAlSb2 (P-4m2)", "note": "A hydrogen-like model gives it in each method.", "r²SCAN+rVV10": 0.01, "HSE06": 0.01, "DD-RSH-CAM": 0.01}, {"member": "Al2SbAs (P-4m2)", "note": "A hydrogen-like model gives it in each method.", "r²SCAN+rVV10": 0.02, "HSE06": 0.02, "DD-RSH-CAM": 0.02}, {"member": "Al4Sb3As (P-43m)", "note": "A hydrogen-like model gives it in each method.", "r²SCAN+rVV10": 0.02, "HSE06": 0.02, "DD-RSH-CAM": 0.02}, {"member": "Al8SbAs7 (F-43m)", "note": "A hydrogen-like model gives it in each method.", "r²SCAN": 0.03, "HSE06": 0.03, "DD-RSH-CAM": 0.03}, {"member": "AlSb (F-43m)", "note": "It is (+1/−1) in each method.", "r²SCAN+rVV10": 0.04, "HSE06": 0.07, "DD-RSH-CAM": 0.11}], "agreement": {"margin": 0.05, "all methods": {"on_each_member's_sign": {"agree": 0, "disagree": 0, "too_close_to_tell": 7}, "on_each_pair's_order": {"agree": 0, "disagree": 0, "too_close_to_tell": 21}}, "DD-RSH-CAM against HSE06": {"on_each_member's_sign": {"agree": 1, "disagree": 0, "too_close_to_tell": 6}, "on_each_pair's_order": {"agree": 3, "disagree": 0, "too_close_to_tell": 18}, "mean_difference": 0.00571, "mean_absolute_difference_as_percent_of_the_mean_size": null, "mean_absolute_difference_in_changes_between_members_as_percent_of_their_mean_size": null}, "r²SCAN+rVV10 against HSE06": {"on_each_member's_sign": {"agree": 0, "disagree": 0, "too_close_to_tell": 6}, "on_each_pair's_order": {"agree": 0, "disagree": 0, "too_close_to_tell": 15}, "mean_difference": -0.005, "mean_absolute_difference_as_percent_of_the_mean_size": null, "mean_absolute_difference_in_changes_between_members_as_percent_of_their_mean_size": null}}}, {"quantity": "formation energy from the elements at 0 K, with the Fermi level in mid-gap, in eV", "methods_and_checks": ["The guest comes from its element at 0 K, and any atom that it replaces returns to its own, so no compound limits their chemical potentials. The Fermi level is in the middle of HSE06's gap, and each method has its own lowest charge there. The elements have r²SCAN's structures and magnetic orders in each method, but for weak moments and moves worth under 0.05 eV, and any change that r²SCAN found in a larger supercell is added in each. Unless it's noted otherwise, the r²SCAN and rev-vdW-DF2 values are VASP's, shifted by our DFT code's difference from it on single points in r²SCAN. The HSE06 value comes from the same code and supercells as its levels, with no dispersion forces. The rev-vdW-DF2 value comes from single points in VASP on r²SCAN's structures and spins, at each charge within 0.5 eV of the lowest in r²SCAN. HSE06's and rev-vdW-DF2's formation energies haven't been checked against measurements."], "members": [{"member": "InSb (F-43m)", "r²SCAN+rVV10": -0.53, "HSE06": -0.51, "rev-vdW-DF2": -0.49}, {"member": "GaSb (F-43m)", "r²SCAN+rVV10": 0.08, "HSE06": 0.07, "rev-vdW-DF2": 0.08}, {"member": "GaAlSb2 (P-4m2)", "r²SCAN+rVV10": -0.1, "HSE06": -0.08, "rev-vdW-DF2": -0.1}, {"member": "Al2SbAs (P-4m2)", "r²SCAN+rVV10": -0.43, "HSE06": -0.39, "rev-vdW-DF2": -0.4}, {"member": "Al4Sb3As (P-43m)", "r²SCAN+rVV10": -0.28, "HSE06": -0.25, "rev-vdW-DF2": -0.26}, {"member": "Al8SbAs7 (F-43m)", "r²SCAN": -0.59, "HSE06": -0.58, "rev-vdW-DF2": -0.56}, {"member": "AlSb (F-43m)", "r²SCAN+rVV10": -0.02, "HSE06": 0.04, "rev-vdW-DF2": 0.0}], "agreement": {"margin": 0.1, "all methods": {"on_each_member's_sign": {"agree": 4, "disagree": 0, "too_close_to_tell": 3}, "on_each_pair's_order": {"agree": 17, "disagree": 0, "too_close_to_tell": 4}}, "rev-vdW-DF2 against HSE06": {"on_each_member's_sign": {"agree": 4, "disagree": 0, "too_close_to_tell": 3}, "on_each_pair's_order": {"agree": 17, "disagree": 0, "too_close_to_tell": 4}, "mean_difference": -0.00429, "mean_absolute_difference_as_percent_of_the_mean_size": 6.8, "mean_absolute_difference_in_changes_between_members_as_percent_of_their_mean_size": 8.3}, "r²SCAN+rVV10 against HSE06": {"on_each_member's_sign": {"agree": 3, "disagree": 0, "too_close_to_tell": 3}, "on_each_pair's_order": {"agree": 12, "disagree": 0, "too_close_to_tell": 3}, "mean_difference": -0.0267, "mean_absolute_difference_as_percent_of_the_mean_size": 13.4, "mean_absolute_difference_in_changes_between_members_as_percent_of_their_mean_size": 9.6}}}]}